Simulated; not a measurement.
{"formula": "CeP", "space_group": "Fm-3m", "property": "relaxed structure and formation energy", "method": {"name": "r²SCAN+rVV10", "program": "dft", "known_error": "On compounds with a large volume per atom in our tests, it missed measured formation enthalpies by 0.06 eV per atom and volumes by 1.7% on average."}, "notes": ["A learned potential took the relaxation's first steps, and DFT finished it. No distortion of lower symmetry was looked for, except any that an order of spins or orbitals brings, so the crystal may be unstable against one.", "The hull is built from a list of measured and predicted phases of these elements, in the same method. Most of those were relaxed by a learned potential and then loosely by DFT, which in a few left the potential's cell as it was.", "The states at the Fermi level are averaged over about 0.1 eV.", "The formation energy is relative to fcc Ce and black P (measured enthalpies usually start from red P or else from white P, which lies higher).", "r²SCAN leaves the 4f electron of trivalent Ce at the Fermi level, which can make an insulator a metal. A partly filled 4f shell has several states in r²SCAN, and a calculation can end in one that is up to 0.1 eV per atom above the lowest.", "r²SCAN+rVV10 can give a metal moments that are too large, or that the real one lacks, and can choose the wrong order.", "The moment on Ce is the spin alone, without the orbital moment, which opposes the spin and is usually larger."], "caution": "Some of these results are doubtful; see the notes after them.", "structure": {"cell": {"a": 5.895}, "sites": [["Ce", "4a", 0, 0, 0], ["P", "4b", 0.5, 0.5, 0.5]], "relaxed_in": "r²SCAN+rVV10", "before_relaxation": {"source": "a measured one from the Crystallography Open Database", "space_group": "Fm-3m", "cell": {"a": 5.897}, "sites": [["Ce", "4a", 0, 0, 0], ["P", "4b", 0.5, 0.5, 0.5]]}}, "values": {"formation_energy_eV_per_atom": -1.735, "energy_above_hull_meV_per_atom": 0, "cohesive_energy_eV_per_atom": 5.68, "band_gap_eV": 0.0, "states_at_fermi_level_per_eV_per_atom": 1.22, "unenhanced_sommerfeld_coefficient_mJ_per_K2_per_mol_of_atoms": 2.88, "density_g_per_cm3": 5.55, "volume_Å3_per_atom": 25.61, "magnetic_order": "ferromagnetic", "kind_of_order_is_decided_in_this_method": false, "net_moment_μB_per_formula_unit": 0.88, "dimensions_of_bonding": 3, "is_polar": false, "nearest_neighbours_Å": {"Ce–P": 2.95}, "neighbours": {"Ce": "6 P at 2.95 Å [CeP₆ octahedron]", "P": "6 Ce at 2.95 Å"}, "lowest_mixture_of_other_formulas": [{"formula": "Ce3P4", "space_group": "I-43d", "share_of_atoms": 0.5, "formation_energy_eV_per_atom": -1.46, "structure_is_by_analogy": true}, {"formula": "Ce4P3", "space_group": "I-43d", "share_of_atoms": 0.5, "formation_energy_eV_per_atom": -1.465, "structure_is_by_analogy": true}], "energy_above_that_mixture_meV_per_atom": -272}, "measured": ["Measured at an unlisted temperature: a = 5.897 Å (Wyckoff, Crystal Structures, volume 1, 1963; COD 9008613). The relaxed volume is 0.1% smaller.", "The measured topological class is trivial, at 60 K, by soft X-ray angle-resolved photoemission, on a single crystal (Kuroda et al., arXiv:1707.06500, 2017).", "The measured magnetic order is antiferromagnetic, with ferromagnetic planes that alternate along a cubic axis, at low temperature (quoted by the report “Magnetic phase diagram determination of CeP by resonant X-ray diffraction”).", "The measured ordered moment of its Ce atoms is 0.8 μB, at a low temperature (quoted by Collins et al., arXiv:cond-mat/0002107, 2000). In Ce the orbital moment opposes the spin and is often the larger, so the measured moment can't be compared with a calculated spin, and any nearness of the two is chance.", "The measured Néel temperature is 10.2 K, from the heat capacity (Matsushita et al., Solid State Communications, 1992).", "A real order can be non-collinear, or repeat over a longer distance than any of the few arrangements that are calculated.", "An ordered moment that is measured by neutrons includes the orbital part, and in an antiferromagnet is lowered by zero-point fluctuations of the spins, while a calculated one is the spin within a sphere.", "Measured: density 5.506 g/cm³ (X-ray).", "Measured: density 5.56 g/cm³ (X-ray).", "Measured: volume 25.63 Å³/atom (diffraction)."], "notes_on_the_results": {"notes": ["Through its 6 P, Ce shares edges with 12 Ce, and corners with 6 Ce (Ce–P–Ce 180°).", "Learned potentials relaxed some other structures of this formula and put them higher, and DFT didn't calculate them. The nearest is in space group Pm-3m, and is estimated to lie about 365 meV per atom higher.", "The relaxed crystal is itself among the listed phases, one from the Materials Project, and the Materials Project or the COD lists a sample in its space group.", "The magnetic order is undecided, since the lowest states are too close to rank with confidence."]}, "run_times": {"relaxation_and_ground_state": ["r²SCAN+rVV10 single point, 6 runs: from 4 s (2 atoms, 11×11×11 k-mesh, light settings) to 29 s (4 atoms, 864 k-points, spin-polarised, light settings) on 4 vCPUs (AMD EPYC), summing to 75 s.", "r²SCAN+rVV10 single point, 2 runs (8 atoms, spin-polarised): 25 s (432 k-points, light settings) and 33 s (1,024 k-points) on 16 vCPUs (AMD EPYC).", "r²SCAN+rVV10 relaxation (2 atoms, 12×12×12 k-mesh, spin-polarised, 5 steps): 34 s on 4 vCPUs (AMD EPYC).", "r²SCAN+rVV10 relaxation, 2 runs (spin-polarised, 4 steps): 18 s (2 atoms, 16×16×16 k-mesh) and 43 s (4 atoms, 2,048 k-points) on 16 vCPUs (AMD EPYC).", "r²SCAN+rVV10 single point with band energies (2 atoms, 16×16×16 k-mesh, bands at 145 k-points, spin-polarised): 21 s on 4 vCPUs (AMD EPYC).", "Together these used 40 vCPU-minutes."]}}